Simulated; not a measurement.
{"formula": "KTbSiS4", "space_group": "P2_1", "property": "refractive index and optical absorption", "method": {"name": "r²SCAN+rVV10 by independent particles, moved to HSE06's gap, without excitons, local fields, phonons or spin–orbit coupling", "program": "our DFT code", "known_error": "We have no test with 4f electrons held in the core, and in our tests on 54 other crystals with direct gaps over 1.2 eV, it missed the refractive index measured below the gap by 3% on average."}, "notes": ["The 4f electrons of Tb are held in the core, so every transition from or to them is missing, and the real crystal can absorb light below these onsets.", "The onsets share the error of HSE06's gap. In our tests on six semiconductors with 4f electrons in the core, HSE06's gap was narrower than the measured one, mostly an edge of absorption, by 0.35 eV on average and by up to 0.6.", "Coordinates of k are in the reciprocal axes of the conventional cell.", "The remaining notes are on the crystal's structure and ground state.", "Tb is calculated as trivalent, with its 4f electrons held in the core, so their moment and levels are left out. Its PAW file is pslibrary's, regenerated with an added f projector that was set by agreement with VASP.", "The gap in r²SCAN+rVV10 is usually too narrow, but the 4f levels that are left out, above all Pr's and Tb's, can really lie inside a wide gap, and make the real one narrower still."], "caution": "The crystal's structure or ground state is in some doubt; see the notes after the results.", "values": {"refractive_index_at_long_wavelengths": 2.16, "electronic_permittivity": 4.66, "refractive_index_at_589_nm": 2.24, "refractive_index_at_589_nm_by_polarisation": {"nearly perpendicular to the ab plane": 2.19, "along b": 2.23, "at 5° from a": 2.29}, "birefringence_at_long_wavelengths": 0.081, "birefringence_at_589_nm": 0.096, "abbe_number": 21, "onset_of_direct_absorption_at_1_per_μm_eV": 4.06, "onset_above_band_gap_eV": 0.28, "onset_of_direct_absorption_at_10_per_μm_eV": 4.5, "direct_absorption_at_589_nm_per_μm": 0, "efficiency_of_an_ideal_solar_cell_0.5_μm_thick_by_direct_absorption_percent": 0.1}, "structure": {"cell": {"a": 6.371, "b": 6.569, "c": 8.494, "beta": 107.85}, "sites": [["K", "2a", 0.2314, 0, 0.4353], ["Tb", "2a", 0.2705, 0.0184, 0.9492], ["Si", "2a", 0.2815, 0.4836, 0.1788], ["S", "2a", 0.082, 0.4333, 0.9313], ["S", "2a", 0.0856, 0.484, 0.3368], ["S", "2a", 0.4805, 0.7496, 0.2078], ["S", "2a", 0.4774, 0.749, 0.7748]], "relaxed_in": "r²SCAN+rVV10", "starting_structure": "a calculated one from the Open Quantum Materials Database"}, "ground_state": {"method": "r²SCAN+rVV10", "program": "our DFT code", "energy_above_hull_meV_per_atom": 0, "magnetic_order_without_4f_moments": "none"}, "notes_on_the_results": {"notes": ["Every transition is moved up by 0.66 eV, which makes the least direct gap 3.85 eV, as in HSE06. The band gap in HSE06 is 3.78 eV, and without phonons nothing is absorbed between the two.", "The transition across r²SCAN+rVV10's least direct gap, at the zone-boundary point k = (0.5, 0, −0.5), is weak: its Kane energy 2|p|²/m is 0.01 eV, as a mean over polarisations. The first transition at that point whose mean Kane energy is 1 eV or more lies 0.99 eV higher.", "Some polarisation reaches 1 per μm at 3.90 eV, and at 4.10 eV all of them do, a spread of 0.20 eV. The first polarisation lies along b and the last at 14° from a, 90° apart.", "Up to 11 eV, the mean ε₂, smoothed by 0.1 eV, has peaks of 7.0 at 6.2 eV and 8.3 at 7.8 eV.", "The remaining notes are on the crystal's structure and ground state.", "Learned potentials relaxed some other structures of this formula and put them higher, and DFT didn't calculate them, so one may still be lower."]}, "run_times": {"this_property": ["Our DFT code, HSE06 single point with band energies (14 atoms, 3×3×3 k-mesh, bands at 8 k-points): 81 s on 16 vCPUs (AMD EPYC).", "Our DFT code, r²SCAN+rVV10 single point with independent-particle optics (14 atoms, 60 k-points, 121 bands, k·p interpolation between the k-points): 2.0 min on 4 vCPUs (Intel Xeon).", "Our DFT code, r²SCAN+rVV10 single point with independent-particle optics (14 atoms, 60 k-points, 1 k-point for the optics, 38 empty bands): 1.8 min on 4 vCPUs (Intel Xeon).", "Together these used 37 vCPU-minutes."]}}